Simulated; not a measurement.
{"material": "amorphous Zr₁O₁.₄₅N₀.₃₆ on GaN", "family": "amorphous insulators on GaN and silicon carbide", "design": {"channel": "GaN", "host": "Zr", "guest": "Zr", "share": 0.4, "nitrogen": 0.2}, "what": "one cell of amorphous Zr₁O₁.₄₅N₀.₃₆", "formula": "Zr36N14O51", "method": "Quenched from the melt with the learned potential PET-MAD, which also gave the vibrations, and relaxed with its cell in r²SCAN (our DFT code). The gap with vibrations is from one snapshot, so its difference from the gap at rest is noisy. A gap is at Γ. It passes over one filled level for every 20 anions, and up to as many empty ones that are spread over fewer than ten atoms. The optical permittivity is from r²SCAN in VASP.", "check_against_measurements": {"summary": "Barriers for holes were compared with 18 photoemission values from three groups, mostly of simple oxides on GaN. A change of insulator within one group's values was 0.63 eV off, against 1.03 eV for predicting no change, but among the metal oxides alone it was hardly better than predicting no change. Barriers for electrons failed the same check (1.6 eV off, no better than no change), and oxynitrides, the interface's own dipole and the other properties are unchecked.", "properties": {"barrier for holes": {"bar": "missed, with an error in a change of 0.63 eV, where 0.5 was allowed and predicting no change gives 1.03", "least_change_taken_as_resolved": "0.65 eV"}}, "failed": {"barrier for electrons": "an error in a change of 1.63 eV, against a bar of 0.50 and 1.60 for predicting no change"}}, "known_limit": "Against 12 measured cases on GaN and SiC, ten of this method's conduction edges were within about 0.8 eV, as often high as low. MgO's was about 3 eV too low, and that of an oxide of Al and Ti 1.5 eV too high. So a change in the barrier for electrons between insulators was no better than predicting none.", "caveats": ["By our own rule, a cell is partly crystallised if its cations' strongest Bragg peak is over half a perfect crystal's. Glassy ones have 0.15 to 0.4 of it, and some lie between.", "The hybrid's gaps of these glasses can miss those of real films by about 2 eV either way. Silica's is 9.9 eV against a measured 8.9 (Afanas'ev and Stesmans, 2000), and MgO's barriers on GaN are 2.3 eV for holes and 0.1 for electrons, against a measured 1.2 and 2.8 (Supardan and colleagues, 2019)."], "quench_ps": 13.8, "partly_crystallised": false, "density_g_cm3": 5.328, "optical_permittivity_zz": 5.201, "gap_ev": {"r2scan": 3.267, "hse06": 4.099, "dielectric_dependent_pbe0": 4.384, "dielectric_dependent_pbe0_with_vibrations": 4.079}, "cations": {"Zr": {"anions_around": 6.333, "median_bond_angstrom": 2.149}}, "largest_force_left_ev_angstrom": 0.041, "structure_from_learned_potential": {"lattice_angstrom": [[10.975, 0.0, 0.0], [0.0, 10.975, 0.0], [0.0, 0.0, 10.975]], "sites_fractional": [["Zr", 0.2508, 0.1812, 0.7964], ["Zr", 0.0757, 0.8898, 0.2312], ["Zr", 0.5702, 0.865, 0.1976], ["O", 0.8416, 0.3937, 0.4161], ["Zr", 0.9346, 0.3282, 0.2612], ["O", 0.2573, 0.2442, 0.3487], ["N", 0.6021, 0.4095, 0.125], ["Zr", 0.6788, 0.5808, 0.198], ["O", 0.2579, 0.6037, 0.72], ["O", 0.9846, 0.4876, 0.7021], ["O", 0.2563, 0.1713, 0.6031], ["Zr", 0.3818, 0.7417, 0.7029], ["O", 0.1854, 0.3616, 0.7496], ["N", 0.9422, 0.7389, 0.8952], ["N", 0.4609, 0.5755, 0.8703], ["Zr", 0.469, 0.3931, 0.9835], ["O", 0.2162, 0.7671, 0.3056], ["Zr", 0.5893, 0.7167, 0.9449], ["Zr", 0.0382, 0.105, 0.0191], ["Zr", 0.0966, 0.6135, 0.3119], ["O", 0.2773, 0.7399, 0.0528], ["Zr", 0.3574, 0.6503, 0.1906], ["O", 0.1487, 0.2514, 0.946], ["O", 0.3172, 0.4347, 0.527], ["O", 0.7692, 0.6676, 0.0538], ["O", 0.0554, 0.0063, 0.5719], ["O", 0.7674, 0.9877, 0.4733], ["Zr", 0.6266, 0.723, 0.476], ["Zr", 0.2875, 0.9208, 0.9545], ["O", 0.5314, 0.8847, 0.4987], ["Zr", 0.9536, 0.5816, 0.0521], ["Zr", 0.6043, 0.2349, 0.2167], ["Zr", 0.3384, 0.8835, 0.4169], ["O", 0.9586, 0.908, 0.3673], ["O", 0.6463, 0.0283, 0.2633], ["N", 0.4281, 0.9742, 0.1063], ["Zr", 0.6561, 0.3875, 0.4657], ["Zr", 0.8351, 0.0573, 0.2959], ["O", 0.1987, 0.0052, 0.351], ["Zr", 0.5484, 0.0252, 0.9599], ["O", 0.5988, 0.1845, 0.0321], ["N", 0.9331, 0.9892, 0.1474], ["Zr", 0.7557, 0.3445, 0.012], ["O", 0.8752, 0.4606, 0.9202], ["O", 0.6587, 0.0897, 0.8129], ["O", 0.0998, 0.5255, 0.9398], ["O", 0.3719, 0.2499, 0.129], ["Zr", 0.9114, 0.8847, 0.5412], ["Zr", 0.0356, 0.8743, 0.8024], ["O", 0.4646, 0.8333, 0.8602], ["O", 0.8303, 0.4678, 0.154], ["N", 0.9969, 0.7294, 0.1693], ["O", 0.9548, 0.1706, 0.3778], ["O", 0.8723, 0.9584, 0.7052], ["Zr", 0.0303, 0.365, 0.8578], ["O", 0.0012, 0.76, 0.6556], ["O", 0.2155, 0.7917, 0.8387], ["Zr", 0.8713, 0.6417, 0.7239], ["Zr", 0.3797, 0.2769, 0.4887], ["N", 0.6641, 0.8874, 0.0249], ["N", 0.6334, 0.3761, 0.8616], ["O", 0.4478, 0.7688, 0.3187], ["O", 0.3852, 0.0549, 0.8624], ["N", 0.7949, 0.2307, 0.1815], ["O", 0.4275, 0.054, 0.3601], ["O", 0.7842, 0.7374, 0.5707], ["O", 0.7543, 0.239, 0.6462], ["Zr", 0.842, 0.1175, 0.78], ["N", 0.3233, 0.4924, 0.0672], ["Zr", 0.9011, 0.356, 0.5922], ["Zr", 0.5962, 0.0537, 0.4626], ["O", 0.6964, 0.7616, 0.2938], ["Zr", 0.1162, 0.1421, 0.4766], ["N", 0.5142, 0.6545, 0.6098], ["Zr", 0.225, 0.376, 0.1891], ["O", 0.7581, 0.4914, 0.6247], ["O", 0.6336, 0.5504, 0.3819], ["O", 0.0647, 0.5827, 0.4806], ["Zr", 0.5888, 0.5261, 0.7309], ["O", 0.9151, 0.9878, 0.9172], ["O", 0.7042, 0.6545, 0.8088], ["Zr", 0.5737, 0.2408, 0.7426], ["O", 0.4107, 0.2801, 0.836], ["O", 0.5391, 0.3794, 0.6117], ["O", 0.1841, 0.9962, 0.1069], ["N", 0.0565, 0.4713, 0.1959], ["O", 0.2937, 0.8425, 0.5806], ["O", 0.8992, 0.2237, 0.9389], ["N", 0.5324, 0.6753, 0.1192], ["Zr", 0.1683, 0.4847, 0.606], ["O", 0.686, 0.2101, 0.3959], ["O", 0.0695, 0.3302, 0.5153], ["Zr", 0.2643, 0.6051, 0.9185], ["O", 0.2661, 0.5259, 0.2997], ["O", 0.5029, 0.1525, 0.5844], ["N", 0.1457, 0.0258, 0.8711], ["Zr", 0.8565, 0.8452, 0.0362], ["O", 0.5049, 0.3297, 0.3606], ["O", 0.0859, 0.2294, 0.1719], ["Zr", 0.3132, 0.0961, 0.2114], ["O", 0.9762, 0.235, 0.7204]]}, "structure_after_r2scan": {"lattice_angstrom": [[11.069, 0.094, -0.184], [0.094, 10.918, 0.102], [-0.184, 0.102, 11.085]], "sites_fractional": [["Zr", 0.2486, 0.1854, 0.7987], ["Zr", 0.0757, 0.88, 0.2378], ["Zr", 0.5671, 0.8702, 0.1983], ["O", 0.828, 0.3939, 0.4219], ["Zr", 0.9243, 0.3373, 0.2803], ["O", 0.2557, 0.2355, 0.3616], ["N", 0.6038, 0.4125, 0.1231], ["Zr", 0.6831, 0.5882, 0.2036], ["O", 0.2525, 0.6047, 0.7213], ["O", 0.9767, 0.4937, 0.7059], ["O", 0.2566, 0.1781, 0.61], ["Zr", 0.3823, 0.7379, 0.7085], ["O", 0.1765, 0.3648, 0.754], ["N", 0.9396, 0.7416, 0.8978], ["N", 0.4631, 0.5781, 0.8654], ["Zr", 0.4779, 0.4056, 0.968], ["O", 0.2245, 0.7544, 0.306], ["Zr", 0.5916, 0.7207, 0.9466], ["Zr", 0.0497, 0.0997, 0.0193], ["Zr", 0.1085, 0.5985, 0.3079], ["O", 0.2806, 0.7327, 0.0494], ["Zr", 0.3639, 0.6461, 0.1878], ["O", 0.1478, 0.2538, 0.9472], ["O", 0.3, 0.4423, 0.5279], ["O", 0.7705, 0.6728, 0.0551], ["O", 0.0579, 0.0083, 0.5689], ["O", 0.7743, 0.0033, 0.4659], ["Zr", 0.6268, 0.7182, 0.4761], ["Zr", 0.2908, 0.9175, 0.9537], ["O", 0.5425, 0.884, 0.4906], ["Zr", 0.9501, 0.5819, 0.0538], ["Zr", 0.5802, 0.2461, 0.2137], ["Zr", 0.3449, 0.8743, 0.4162], ["O", 0.9581, 0.9006, 0.3671], ["O", 0.6481, 0.031, 0.2581], ["N", 0.4272, 0.9722, 0.0997], ["Zr", 0.6439, 0.3842, 0.4682], ["Zr", 0.837, 0.0604, 0.2839], ["O", 0.2006, 0.9934, 0.3526], ["Zr", 0.5458, 0.034, 0.9608], ["O", 0.6008, 0.1898, 0.0336], ["N", 0.9368, 0.9839, 0.1448], ["Zr", 0.7588, 0.3387, 0.0234], ["O", 0.8727, 0.4564, 0.9317], ["O", 0.6571, 0.0931, 0.814], ["O", 0.0943, 0.5272, 0.9434], ["O", 0.3922, 0.2406, 0.1557], ["Zr", 0.9122, 0.893, 0.5384], ["Zr", 0.0336, 0.8762, 0.804], ["O", 0.4625, 0.8347, 0.8597], ["O", 0.8298, 0.4738, 0.1638], ["N", 0.0053, 0.715, 0.177], ["O", 0.9679, 0.1674, 0.3615], ["O", 0.8785, 0.9718, 0.7012], ["Zr", 0.024, 0.3665, 0.863], ["O", 0.9979, 0.7636, 0.6605], ["O", 0.212, 0.792, 0.8388], ["Zr", 0.8658, 0.6506, 0.7241], ["Zr", 0.3734, 0.2865, 0.4933], ["N", 0.6621, 0.8917, 0.0261], ["N", 0.6361, 0.3743, 0.8574], ["O", 0.4538, 0.7623, 0.3156], ["O", 0.3823, 0.0571, 0.8631], ["N", 0.8057, 0.2309, 0.1823], ["O", 0.4298, 0.0376, 0.3514], ["O", 0.7818, 0.7489, 0.5732], ["O", 0.7459, 0.2476, 0.6397], ["Zr", 0.8384, 0.1213, 0.7855], ["N", 0.3246, 0.4839, 0.0556], ["Zr", 0.892, 0.362, 0.598], ["Zr", 0.598, 0.0551, 0.4538], ["O", 0.6986, 0.7596, 0.2949], ["Zr", 0.1204, 0.1447, 0.4776], ["N", 0.5128, 0.6597, 0.6101], ["Zr", 0.2355, 0.3674, 0.1769], ["O", 0.7522, 0.5025, 0.6241], ["O", 0.6288, 0.5487, 0.3804], ["O", 0.0617, 0.5802, 0.4729], ["Zr", 0.5937, 0.5296, 0.7302], ["O", 0.9168, 0.9878, 0.9152], ["O", 0.7035, 0.6595, 0.8112], ["Zr", 0.5695, 0.2437, 0.7385], ["O", 0.4115, 0.2832, 0.834], ["O", 0.5301, 0.3876, 0.6124], ["O", 0.1837, 0.9673, 0.1049], ["N", 0.0606, 0.4475, 0.1998], ["O", 0.3052, 0.8454, 0.5814], ["O", 0.9028, 0.2204, 0.9446], ["N", 0.5353, 0.6767, 0.1166], ["Zr", 0.1585, 0.489, 0.612], ["O", 0.6728, 0.2186, 0.3835], ["O", 0.0541, 0.3267, 0.5196], ["Zr", 0.2549, 0.6033, 0.916], ["O", 0.278, 0.5137, 0.2863], ["O", 0.5077, 0.1575, 0.5737], ["N", 0.146, 0.0286, 0.8715], ["Zr", 0.8524, 0.8518, 0.0322], ["O", 0.4903, 0.34, 0.3647], ["O", 0.1452, 0.1907, 0.1631], ["Zr", 0.3009, 0.0872, 0.212], ["O", 0.9652, 0.2422, 0.7282]]}, "run_times": ["r²SCAN and HSE06 on the channel's crystal in our DFT code (4 atoms): 11 s on 16 vCPUs (Intel Xeon).", "melt, quench and vibrations of the glass with PET-MAD, 6 runs (101 atoms): 2,112 to 2,162 s each on 4 vCPUs (AMD EPYC).", "r²SCAN relaxation of the glass in our DFT code, 6 runs (101 atoms): 88 to 740 s each on 16 vCPUs (AMD EPYC).", "levels of the glass in our DFT code, once with HSE06 and twice with dielectric-dependent PBE0, 6 runs (101 atoms): 194 to 850 s each on 16 vCPUs (AMD EPYC, Intel Xeon).", "melt and quench of the insulator on the channel with PET-MAD, 10 runs (283 atoms): 1,457 to 4,417 s each on 16 vCPUs (AMD EPYC).", "r²SCAN relaxation of the stack in our DFT code, 10 runs (373 atoms): 389 to 956 s each on 16 vCPUs (AMD EPYC, Intel Xeon)."]}